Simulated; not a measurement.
{"title": "Diffusion of Au through NiSi₂, by Si vacancies", "series": ["Au in silicides, on a non-metal's site", "Guests in NiSi₂, on the Si site"], "method": "Plane-wave PAW DFT in our DFT code, in a neutral periodic cell of the ideal crystal, of fixed size, at 0 K, with no zero-point energy or spin–orbit coupling. The learned potential PET-MAD-S 1.6 proposed starting structures, and gives none of the values. r²SCAN relaxed them with quicker settings: a 2×2×2 k-mesh, a smearing of 0.2 eV, coarser grids, larger cores for a host's late metals, and plane waves that fade out around 390 eV. r²SCAN's energies are single points at those structures, on a 5×5×5 mesh (interpolated from a coarser one) with that cutoff at 510 eV and a search for lower electronic and magnetic states, and are extrapolated from a smearing of 0.1 eV to none. PBEsol, RPBE and optB86b-vdW gave single points on the coarse mesh, with spin only where r²SCAN has moments and with those structures stretched to each one's own lattice, and take r²SCAN's correction for the mesh.", "search": "The potential found 13 forms and tried 58 paths between them. r²SCAN then made 14 relaxations, screened the saddles that could matter by single points, and made 5 climbing-image elastic bands, from bent starts. No saddle's vibrations were calculated. The search allows one vacancy, within 4.9 Å of the guest, and at most one host atom on a wrong site, so it leaves out clusters of vacancies. This is diffusion through the perfect lattice, while in a real film grain boundaries are often much faster.", "definitions": "The migration barrier is the highest saddle of the lowest path found on which the guest can travel without end, over the defect's lowest form. The pair has to travel as a whole, so the vacancy must also get round the guest, or leave it and come back. A binding energy is positive where the two attract. The activation energies are the highest saddle over the lone guest on its site, with and without the cost of making the vacancy, and hold at low temperature while few guests are paired. But where a vacancy costs less than the binding energy, most guests on these sites are paired in equilibrium, so the one with equilibrium vacancies counts from the pair, and equals the migration barrier. Clusters aren't allowed for. A guest that prefers another sort of site has to pay that difference too. A removed host atom goes to a reservoir at either of two limits. Each is where the host meets that pure element (face-centred cubic Ni; diamond-cubic Si) or, if that comes first, where the other element's vacancies cost nothing. Each method has its own limits, which are named as in r²SCAN. These are outer bounds, which ignore antisites, the host's other compounds and any that the guest would form. A relaxation volume is by how much the defect would swell a free crystal, and directions are on the conventional cell's three axes.", "known_errors": "Against measurements, the main method's activation energies with equilibrium vacancies, taken at a pure element's chemical potential or midway between the two and not at these records' narrower limits, were 51% off on average (2.25 eV, and at worst 101% too high, for Mo in MoSi₂) for 10 cases in TiC, ZrC, NbC, NiAl, MoSi₂, TiSi₂, CoSi₂ and TiN, and 9 were too high. That misses our mark for the values. The other functionals erred alike. The cell's size and the search's limits explain a part. The rest, which wasn't tested, is probably that real samples are off stoichiometry, and diffuse by clusters of defects or along boundaries. So diffusion in a real film may be many decades faster. The barrier wasn't checked apart from the other terms. In tests, a final mesh 1.6 times as dense moved 9 barriers by 0.01 eV on average (0.4% of their size, and 0.03 eV at most), and 21 vacancies' formation energies by 0.03 eV on average (1.4% of their size, and 0.13 eV at most). Cells of twice the size moved 14 barriers by 0.09 eV on average (3.0% of their size, and 0.39 eV at most), and 12 vacancies' formation energies by 0.07 eV on average (2.3% of their size, and 0.29 eV at most). VASP in our DFT code's place moved 7 barriers by 0.01 eV on average (0.3% of their size, and 0.02 eV at most), and 4 vacancies' formation energies by 0.01 eV on average (0.3% of their size, and 0.02 eV at most). The search can miss a lower path or form. Of 53 routes that a test searched again, twice as hard and with other potentials, 4 ended with a saddle or a resting form over 0.1 eV lower, and 2 with one that much higher, by up to 23% of the barrier. Binding energies are less sure in proportion. The denser mesh moved 7 of them by 0.03 eV on average (9% of their size, and 0.06 eV at most), and the larger cells moved 10 by 0.04 eV (10%, and 0.14 eV at most).", "host": {"name": "NiSi₂", "structure": "fluorite", "space_group": "Fm-3m (225)", "r²SCAN lattice constants, Å": [5.386, 5.386, 5.386], "r²SCAN bulk modulus, GPa": 161, "supercell": "192 sites, at least 15.23 Å from their images", "formation energy, eV per atom": {"r²SCAN": -0.35, "PBEsol": -0.45, "RPBE": -0.31, "optB86b-vdW": -0.33}, "r²SCAN mean Bader charges, e": {"Ni": -0.97, "Si": 0.49}, "r²SCAN chemical potentials, in eV from the pure elements'": {"Ni-rich (where Si vacancies cost nothing)": {"Ni": -0.71, "Si": -0.17}, "Si-rich": {"Ni": -1.05, "Si": 0.0}}}, "values": {"migration barrier, eV": {"r²SCAN": 1.42, "PBEsol": 1.34, "RPBE": 1.1, "optB86b-vdW": 1.19}, "vacancy's formation energy, eV": {"against pure Si": {"r²SCAN": 0.17, "PBEsol": 0.71, "RPBE": 0.59, "optB86b-vdW": 0.56}, "Ni-rich (where Si vacancies cost nothing)": {"r²SCAN": 0.0, "PBEsol": 0.03, "RPBE": 0.12, "optB86b-vdW": 0.07}, "Si-rich": {"r²SCAN": 0.17, "PBEsol": 0.71, "RPBE": 0.59, "optB86b-vdW": 0.56}}, "activation energy with equilibrium vacancies, eV": {"Ni-rich (where Si vacancies cost nothing)": {"r²SCAN": 1.61, "PBEsol": 1.61, "RPBE": 1.46, "optB86b-vdW": 1.52}, "Si-rich": {"r²SCAN": 1.78, "PBEsol": 2.29, "RPBE": 1.93, "optB86b-vdW": 2.01}}, "binding energy of the lowest pair, eV": {"r²SCAN": -0.19, "PBEsol": -0.24, "RPBE": -0.24, "optB86b-vdW": -0.26}, "activation energy at a fixed concentration of vacancies, eV": {"r²SCAN": 1.61, "PBEsol": 1.58, "RPBE": 1.34, "optB86b-vdW": 1.44}, "r²SCAN binding energy of a pair 4.66 Å apart, eV": -0.19, "the path's highest hop that moves the guest": {"in which": "the guest moves 2.63 Å", "its top over the lowest pair, eV": {"r²SCAN": 1.42, "PBEsol": 1.34, "RPBE": 1.07, "optB86b-vdW": 1.19}}, "directions": "That barrier is for travel in all three dimensions.", "agreement": "r²SCAN, PBEsol, RPBE and optB86b-vdW put the migration barrier from 1.10 to 1.42 eV, a spread of 23% of r²SCAN's value."}, "rates": {"about": "Each is log₁₀ of a rate in s⁻¹, as ν exp(−E/kT) with that functional's energy. ν is 1.9 THz, the frequency in a sine-shaped well of the limiting hop's r²SCAN height, length and mass. That leaves out the entropy and the number of equivalent hops, which can add two or more decades, and an error of 0.1 eV is 0.75 decades at 400 °C.", "one pair's passages over the highest saddle": {"100 °C": {"r²SCAN": -6.8, "PBEsol": -5.8, "RPBE": -2.6, "optB86b-vdW": -3.7}, "400 °C": {"r²SCAN": 1.7, "PBEsol": 2.2, "RPBE": 4.0, "optB86b-vdW": 3.4}, "800 °C": {"r²SCAN": 5.6, "PBEsol": 6.0, "RPBE": 7.1, "optB86b-vdW": 6.7}}}, "the lowest form, in r²SCAN": {"form": "The guest is on a site of Si, 0.01 Å from its centre. Empty site: Si (4.7 Å from the guest).", "guest's nearest atoms' distances, Å": {"Ni": [2.54, 2.54, 2.54, 2.55], "Si": [2.63, 2.64, 2.64, 2.64, 2.65, 2.65]}, "guest's Bader charge, e": -0.68, "guest's Bader volume, Å³": 19.2, "guest's moment, μB": 0.0, "relaxation volume, Å³": -6.3, "atoms around the guest (x y z from it, Å)": "Ni 1.47 -1.46 1.47; Ni -1.47 1.47 1.46; Ni 1.47 1.47 -1.47; Ni -1.47 -1.47 -1.48; Si 0.01 -2.63 0.00; Si -2.64 0.01 0.00; Si 0.02 0.02 2.64; Si 0.00 0.01 -2.64; Si 2.65 0.02 0.01; Si 0.01 2.65 0.01"}, "the highest saddle, in r²SCAN": {"on a hop in which": "the guest moves 2.63 Å", "guest's nearest atoms' distances, Å": {"Ni": [2.4, 2.4, 2.99, 3.0], "Si": [2.64, 2.64, 2.64, 2.64]}, "guest's Bader charge, e": -0.41, "guest's Bader volume, Å³": 20.3, "guest's moment, μB": 0.0, "relaxation volume, Å³": -3.2, "atoms around the guest (x y z from it, Å)": "Ni 2.09 0.00 -1.18; Ni -1.18 0.00 2.09; Si -2.24 1.31 0.48; Si 0.48 1.31 -2.24; Si -2.24 -1.31 0.48; Si 0.48 -1.31 -2.24; Ni -0.96 2.67 -0.96; Ni -0.96 -2.68 -0.96; Si 0.39 1.34 3.06; Si 3.06 1.34 0.39; Si 0.39 -1.34 3.06; Si 3.06 -1.34 0.39; Si -2.27 1.33 -2.27; Si -2.27 -1.33 -2.27"}, "path": {"about": "Energies here are r²SCAN's with the quicker settings, over form A, which is the lowest with the final ones. These hops can be repeated without end, and each round advances the guest by 1.9 Å along [0 1 -1] on average.", "forms": {"A": {"energy, eV": 0.0, "form": "The guest is on a site of Si, 0.01 Å from its centre. Empty site: Si (4.7 Å from the guest)."}, "B": {"energy, eV": 0.23, "form": "The guest is on a site of Si, 0.02 Å from its centre. Empty site: Si (3.8 Å from the guest)."}, "C": {"energy, eV": 0.37, "form": "The guest is on a site of Si, 0.03 Å from its centre. Empty site: Si (2.7 Å from the guest)."}}, "hops": [{"from": "B", "to": "C", "in which": "an atom of Si moves 2.52 Å", "top, eV": 1.3}, {"from": "C", "to": "C", "in which": "the guest moves 2.63 Å", "top, eV": 1.44}, {"from": "C", "to": "B", "in which": "an atom of Si moves 2.52 Å", "top, eV": 1.3}]}, "run_times": ["r²SCAN relaxation of the perfect supercell, in our DFT code (192 atoms): 103 s on 16 vCPUs (AMD EPYC).", "r²SCAN single points at the full cutoff, on the fine mesh with a search for lower electronic states, and on the coarse mesh, in our DFT code, 6 runs (191 to 192 atoms): 64 to 73 s each on one H100.", "single points in PBEsol, RPBE, optB86b-vdW, in our DFT code, 4 runs (191 to 192 atoms): 13 to 28 s each on one H100.", "relaxations of a reference crystal or molecule in each functional, in our DFT code, 8 runs (1 to 8 atoms): 6 to 22 s each on 8 vCPUs (AMD EPYC, Intel Xeon).", "a search for forms and paths with the learned potential PET-MAD-S 1.6, which only proposes structures (191 atoms): 1,910 s on 16 vCPUs (AMD EPYC).", "a stretch of the search for the lowest path, which is many r²SCAN relaxations and elastic bands, in our DFT code (191 atoms): 139 s on one H100.", "a search for single sites' forms with the learned potential PET-MAD-S 1.6, which only proposes structures, 2 runs (191 to 192 atoms): 122 to 417 s each on 8 vCPUs (AMD EPYC, Intel Xeon).", "r²SCAN relaxations of one site, in our DFT code, 2 runs (191 to 192 atoms): 146 to 251 s each on 8 vCPUs (AMD EPYC, AMD EPYC 9755)."]}